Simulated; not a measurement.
{"series": "A molecule breaks one of a surface atom's bonds (the proton's relay: none; the surface: Si(100)-(2×1), with one Br on each dimer atom; the site: 1; the bond: to *Si (a back bond); the atom's end groups: Br₂; the atom's bonds to the solid: 2; the earlier steps: 1 × Br₂)", "what_changes": "the etchant", "about": "These values are gathered from the members' own records, and the series may have further members that aren't given here. A pair of members is compared in the methods that have both. The methods disagree on it if two put it in opposite orders, each by more than any stated margin, and it's otherwise too close to tell if one is within that margin. Signs are counted likewise. A percentage is null where the mean size is within the margin. Agreement between methods doesn't show that they're right.", "quantities": [{"quantity": "the barrier from the lowest earlier minimum on the surface to the saddle, in eV", "methods_and_checks": [{"for": ["Cl₂", "F₂", "HCl", "HF"], "about": "Plane-wave PAW DFT on slabs in VASP 6.6.1, with no zero-point terms. A learned potential proposed the structures, r²SCAN+rVV10 converged them, and any other method is a single point on those. Where 17 saddles from the same search were set against experiments, mostly for small molecules on silicon and metals, r²SCAN+rVV10's energy from the gas was off by 0.38 eV on average (70% of their mean size), and too low in 16. Against seven measured activation energies of eliminations from silanes, halodisilanes and germanes in the gas, r²SCAN+rVV10 with zero-point terms was off by 0.18 eV on average (8%), and missed our mark on the changes between like reactions (0.28 eV off, or about 100% of their mean size). On those molecules ωB97M-V (7%) and CCSD(T) (5%) met our marks. The highest step of one atom's removal didn't predict the measured activation energies of eight whole etches of Si and SiO₂, and missed our mark. Three of those, all by halogens or their atoms, had a stage for which no path to a stable product was found, and the other five were off by 0.8 eV on average (about 80%). These checks, and any counts of repeated searches, are from calculations in our DFT code, another code. The quickest 26 of 28 steps that were searched afresh in both codes had the same sort of outcome, though in one a search found only a part of the path. Their r²SCAN+rVV10 barriers and other energies differed by a mean 0.018 eV (under 2%), and by at most 0.05 eV but for two reaction energies (0.13 and 0.28 eV), whose searches probably found different products. The other 2 weren't compared. RPBE has no dispersion term, so can put a state that dispersion binds, as it does a large adsorbed molecule, far too high. The methods' agreement is therefore also counted without it."}, {"for": ["H₂O"], "about": "Plane-wave PAW DFT on slabs in VASP 6.6.1, with no zero-point terms. A learned potential proposed the structures, r²SCAN+rVV10 converged them, and any other method is a single point on those. Where 17 saddles from the same search were set against experiments, mostly for small molecules on silicon and metals, r²SCAN+rVV10's energy from the gas was off by 0.38 eV on average (70% of their mean size), and too low in 16. Against seven measured activation energies of eliminations from silanes, halodisilanes and germanes in the gas, r²SCAN+rVV10 with zero-point terms was off by 0.18 eV on average (8%), and missed our mark on the changes between like reactions (0.28 eV off, or about 100% of their mean size). On those molecules ωB97M-V (7%) and CCSD(T) (5%) met our marks. The highest step of one atom's removal didn't predict the measured activation energies of eight whole etches of Si and SiO₂, and missed our mark. Three of those, all by halogens or their atoms, had a stage for which no path to a stable product was found, and the other five were off by 0.8 eV on average (about 80%). These checks, and any counts of repeated searches, are from calculations in our DFT code, another code. The quickest 26 of 28 steps that were searched afresh in both codes had the same sort of outcome, though in one a search found only a part of the path. Their r²SCAN+rVV10 barriers and other energies differed by a mean 0.018 eV (under 2%), and by at most 0.05 eV but for two reaction energies (0.13 and 0.28 eV), whose searches probably found different products. The other 2 weren't compared. RPBE has no dispersion term, so can put a state that dispersion binds, as it does a large adsorbed molecule, far too high. The methods' agreement is therefore also counted without it. A value “on a cluster” is a hybrid's on the slab, corrected to the named method on a cluster that is cut from it, and so isn't independent of that hybrid's."}], "members": [{"member": "Cl₂", "note": "No path was found. A search for the etchant's first reaction there has a record of its own. One of its site's halogens bridges two atoms. Its layer is crowded, and the value includes that strain or its relief."}, {"member": "F₂", "note": "No path was found. A search for the etchant's first reaction there has a record of its own. One of its site's halogens bridges two atoms. Its layer is crowded, and the value includes that strain or its relief."}, {"member": "HCl", "note": "Its own record lists a doubt. One of its site's halogens bridges two atoms. Its layer is crowded, and the value includes that strain or its relief.", "r²SCAN+rVV10": 2.1, "HSE06-D3(BJ)": 2.14, "rev-vdW-DF2": 1.9, "RPBE": 2.62}, {"member": "HF", "note": "Its own record lists a doubt. One of its site's halogens bridges two atoms. Its layer is crowded, and the value includes that strain or its relief.", "r²SCAN+rVV10": 1.78, "HSE06-D3(BJ)": 1.94, "rev-vdW-DF2": 1.74, "RPBE": 2.09}, {"member": "H₂O", "note": "Its own record lists a doubt. One of its site's halogens bridges two atoms. Its layer is crowded, and the value includes that strain or its relief.", "r²SCAN+rVV10": 0.59, "HSE06-D3(BJ)": 0.61, "rev-vdW-DF2": 0.54, "RPBE": 0.9, "ωB97M-V on a cluster": 0.53}], "agreement": {"margin": 0.03, "all methods but RPBE and ωB97M-V on a cluster": {"on_each_member's_sign": {"agree": 3, "disagree": 0}, "on_each_pair's_order": {"agree": 3, "disagree": 0}}, "all methods": {"on_each_member's_sign": {"agree": 3, "disagree": 0}, "on_each_pair's_order": {"agree": 3, "disagree": 0}}, "HSE06-D3(BJ) against r²SCAN+rVV10": {"on_each_member's_sign": {"agree": 3, "disagree": 0}, "on_each_pair's_order": {"agree": 3, "disagree": 0}, "mean_difference": 0.0733, "mean_absolute_difference_as_percent_of_the_mean_size": 4.9, "mean_absolute_difference_in_changes_between_members_as_percent_of_their_mean_size": 9.3}, "rev-vdW-DF2 against r²SCAN+rVV10": {"on_each_member's_sign": {"agree": 3, "disagree": 0}, "on_each_pair's_order": {"agree": 3, "disagree": 0}, "mean_difference": -0.0967, "mean_absolute_difference_as_percent_of_the_mean_size": 6.5, "mean_absolute_difference_in_changes_between_members_as_percent_of_their_mean_size": 10.6}, "RPBE against r²SCAN+rVV10": {"on_each_member's_sign": {"agree": 3, "disagree": 0}, "on_each_pair's_order": {"agree": 3, "disagree": 0}, "mean_difference": 0.38, "mean_absolute_difference_as_percent_of_the_mean_size": 25.5, "mean_absolute_difference_in_changes_between_members_as_percent_of_their_mean_size": 13.9}}}, {"quantity": "the largest rise on the whole way from the reactants to the products, any desorption included, in eV", "methods_and_checks": [{"for": ["Cl₂", "F₂", "HCl", "HF"], "about": "Plane-wave PAW DFT on slabs in VASP 6.6.1, with no zero-point terms. A learned potential proposed the structures, r²SCAN+rVV10 converged them, and any other method is a single point on those. Where 17 saddles from the same search were set against experiments, mostly for small molecules on silicon and metals, r²SCAN+rVV10's energy from the gas was off by 0.38 eV on average (70% of their mean size), and too low in 16. Against seven measured activation energies of eliminations from silanes, halodisilanes and germanes in the gas, r²SCAN+rVV10 with zero-point terms was off by 0.18 eV on average (8%), and missed our mark on the changes between like reactions (0.28 eV off, or about 100% of their mean size). On those molecules ωB97M-V (7%) and CCSD(T) (5%) met our marks. The highest step of one atom's removal didn't predict the measured activation energies of eight whole etches of Si and SiO₂, and missed our mark. Three of those, all by halogens or their atoms, had a stage for which no path to a stable product was found, and the other five were off by 0.8 eV on average (about 80%). These checks, and any counts of repeated searches, are from calculations in our DFT code, another code. The quickest 26 of 28 steps that were searched afresh in both codes had the same sort of outcome, though in one a search found only a part of the path. Their r²SCAN+rVV10 barriers and other energies differed by a mean 0.018 eV (under 2%), and by at most 0.05 eV but for two reaction energies (0.13 and 0.28 eV), whose searches probably found different products. The other 2 weren't compared. RPBE has no dispersion term, so can put a state that dispersion binds, as it does a large adsorbed molecule, far too high. The methods' agreement is therefore also counted without it."}, {"for": ["H₂O"], "about": "Plane-wave PAW DFT on slabs in VASP 6.6.1, with no zero-point terms. A learned potential proposed the structures, r²SCAN+rVV10 converged them, and any other method is a single point on those. Where 17 saddles from the same search were set against experiments, mostly for small molecules on silicon and metals, r²SCAN+rVV10's energy from the gas was off by 0.38 eV on average (70% of their mean size), and too low in 16. Against seven measured activation energies of eliminations from silanes, halodisilanes and germanes in the gas, r²SCAN+rVV10 with zero-point terms was off by 0.18 eV on average (8%), and missed our mark on the changes between like reactions (0.28 eV off, or about 100% of their mean size). On those molecules ωB97M-V (7%) and CCSD(T) (5%) met our marks. The highest step of one atom's removal didn't predict the measured activation energies of eight whole etches of Si and SiO₂, and missed our mark. Three of those, all by halogens or their atoms, had a stage for which no path to a stable product was found, and the other five were off by 0.8 eV on average (about 80%). These checks, and any counts of repeated searches, are from calculations in our DFT code, another code. The quickest 26 of 28 steps that were searched afresh in both codes had the same sort of outcome, though in one a search found only a part of the path. Their r²SCAN+rVV10 barriers and other energies differed by a mean 0.018 eV (under 2%), and by at most 0.05 eV but for two reaction energies (0.13 and 0.28 eV), whose searches probably found different products. The other 2 weren't compared. RPBE has no dispersion term, so can put a state that dispersion binds, as it does a large adsorbed molecule, far too high. The methods' agreement is therefore also counted without it. A value “on a cluster” is a hybrid's on the slab, corrected to the named method on a cluster that is cut from it, and so isn't independent of that hybrid's."}], "members": [{"member": "Cl₂", "note": "No path was found. A search for the etchant's first reaction there has a record of its own. One of its site's halogens bridges two atoms. Its layer is crowded, and the value includes that strain or its relief."}, {"member": "F₂", "note": "No path was found. A search for the etchant's first reaction there has a record of its own. One of its site's halogens bridges two atoms. Its layer is crowded, and the value includes that strain or its relief."}, {"member": "HCl", "note": "Its own record lists a doubt. One of its site's halogens bridges two atoms. Its layer is crowded, and the value includes that strain or its relief.", "r²SCAN+rVV10": 2.1, "HSE06-D3(BJ)": 2.14, "rev-vdW-DF2": 1.9, "RPBE": 2.62}, {"member": "HF", "note": "Its own record lists a doubt. One of its site's halogens bridges two atoms. Its layer is crowded, and the value includes that strain or its relief.", "r²SCAN+rVV10": 1.78, "HSE06-D3(BJ)": 1.94, "rev-vdW-DF2": 1.74, "RPBE": 2.09}, {"member": "H₂O", "note": "Its own record lists a doubt. One of its site's halogens bridges two atoms. Its layer is crowded, and the value includes that strain or its relief.", "r²SCAN+rVV10": 0.59, "HSE06-D3(BJ)": 0.61, "rev-vdW-DF2": 0.54, "RPBE": 0.97, "ωB97M-V on a cluster": 0.53}], "agreement": {"margin": 0.03, "all methods but RPBE and ωB97M-V on a cluster": {"on_each_member's_sign": {"agree": 3, "disagree": 0}, "on_each_pair's_order": {"agree": 3, "disagree": 0}}, "all methods": {"on_each_member's_sign": {"agree": 3, "disagree": 0}, "on_each_pair's_order": {"agree": 3, "disagree": 0}}, "HSE06-D3(BJ) against r²SCAN+rVV10": {"on_each_member's_sign": {"agree": 3, "disagree": 0}, "on_each_pair's_order": {"agree": 3, "disagree": 0}, "mean_difference": 0.0733, "mean_absolute_difference_as_percent_of_the_mean_size": 4.9, "mean_absolute_difference_in_changes_between_members_as_percent_of_their_mean_size": 9.3}, "rev-vdW-DF2 against r²SCAN+rVV10": {"on_each_member's_sign": {"agree": 3, "disagree": 0}, "on_each_pair's_order": {"agree": 3, "disagree": 0}, "mean_difference": -0.0967, "mean_absolute_difference_as_percent_of_the_mean_size": 6.5, "mean_absolute_difference_in_changes_between_members_as_percent_of_their_mean_size": 10.6}, "RPBE against r²SCAN+rVV10": {"on_each_member's_sign": {"agree": 3, "disagree": 0}, "on_each_pair's_order": {"agree": 3, "disagree": 0}, "mean_difference": 0.403, "mean_absolute_difference_as_percent_of_the_mean_size": 27.1, "mean_absolute_difference_in_changes_between_members_as_percent_of_their_mean_size": 13.9}}}, {"quantity": "the saddle's energy from the gas, in eV", "methods_and_checks": [{"for": ["Cl₂", "F₂", "HCl", "HF"], "about": "Plane-wave PAW DFT on slabs in VASP 6.6.1, with no zero-point terms. A learned potential proposed the structures, r²SCAN+rVV10 converged them, and any other method is a single point on those. Where 17 saddles from the same search were set against experiments, mostly for small molecules on silicon and metals, r²SCAN+rVV10's energy from the gas was off by 0.38 eV on average (70% of their mean size), and too low in 16. Against seven measured activation energies of eliminations from silanes, halodisilanes and germanes in the gas, r²SCAN+rVV10 with zero-point terms was off by 0.18 eV on average (8%), and missed our mark on the changes between like reactions (0.28 eV off, or about 100% of their mean size). On those molecules ωB97M-V (7%) and CCSD(T) (5%) met our marks. The highest step of one atom's removal didn't predict the measured activation energies of eight whole etches of Si and SiO₂, and missed our mark. Three of those, all by halogens or their atoms, had a stage for which no path to a stable product was found, and the other five were off by 0.8 eV on average (about 80%). These checks, and any counts of repeated searches, are from calculations in our DFT code, another code. The quickest 26 of 28 steps that were searched afresh in both codes had the same sort of outcome, though in one a search found only a part of the path. Their r²SCAN+rVV10 barriers and other energies differed by a mean 0.018 eV (under 2%), and by at most 0.05 eV but for two reaction energies (0.13 and 0.28 eV), whose searches probably found different products. The other 2 weren't compared. RPBE has no dispersion term, so can put a state that dispersion binds, as it does a large adsorbed molecule, far too high. The methods' agreement is therefore also counted without it."}, {"for": ["H₂O"], "about": "Plane-wave PAW DFT on slabs in VASP 6.6.1, with no zero-point terms. A learned potential proposed the structures, r²SCAN+rVV10 converged them, and any other method is a single point on those. Where 17 saddles from the same search were set against experiments, mostly for small molecules on silicon and metals, r²SCAN+rVV10's energy from the gas was off by 0.38 eV on average (70% of their mean size), and too low in 16. Against seven measured activation energies of eliminations from silanes, halodisilanes and germanes in the gas, r²SCAN+rVV10 with zero-point terms was off by 0.18 eV on average (8%), and missed our mark on the changes between like reactions (0.28 eV off, or about 100% of their mean size). On those molecules ωB97M-V (7%) and CCSD(T) (5%) met our marks. The highest step of one atom's removal didn't predict the measured activation energies of eight whole etches of Si and SiO₂, and missed our mark. Three of those, all by halogens or their atoms, had a stage for which no path to a stable product was found, and the other five were off by 0.8 eV on average (about 80%). These checks, and any counts of repeated searches, are from calculations in our DFT code, another code. The quickest 26 of 28 steps that were searched afresh in both codes had the same sort of outcome, though in one a search found only a part of the path. Their r²SCAN+rVV10 barriers and other energies differed by a mean 0.018 eV (under 2%), and by at most 0.05 eV but for two reaction energies (0.13 and 0.28 eV), whose searches probably found different products. The other 2 weren't compared. RPBE has no dispersion term, so can put a state that dispersion binds, as it does a large adsorbed molecule, far too high. The methods' agreement is therefore also counted without it. A value “on a cluster” is a hybrid's on the slab, corrected to the named method on a cluster that is cut from it, and so isn't independent of that hybrid's."}], "members": [{"member": "Cl₂", "note": "No path was found. A search for the etchant's first reaction there has a record of its own. One of its site's halogens bridges two atoms. Its layer is crowded, and the value includes that strain or its relief."}, {"member": "F₂", "note": "No path was found. A search for the etchant's first reaction there has a record of its own. One of its site's halogens bridges two atoms. Its layer is crowded, and the value includes that strain or its relief."}, {"member": "HCl", "note": "Its own record lists a doubt. One of its site's halogens bridges two atoms. Its layer is crowded, and the value includes that strain or its relief.", "r²SCAN+rVV10": 1.88, "HSE06-D3(BJ)": 1.91, "rev-vdW-DF2": 1.69, "RPBE": 2.64}, {"member": "HF", "note": "Its own record lists a doubt. One of its site's halogens bridges two atoms. Its layer is crowded, and the value includes that strain or its relief.", "r²SCAN+rVV10": 1.52, "HSE06-D3(BJ)": 1.72, "rev-vdW-DF2": 1.51, "RPBE": 2.04}, {"member": "H₂O", "note": "Its own record lists a doubt. One of its site's halogens bridges two atoms. Its layer is crowded, and the value includes that strain or its relief.", "r²SCAN+rVV10": 0.35, "HSE06-D3(BJ)": 0.41, "rev-vdW-DF2": 0.34, "RPBE": 0.97, "ωB97M-V on a cluster": 0.32}], "agreement": {"margin": 0.03, "all methods but RPBE and ωB97M-V on a cluster": {"on_each_member's_sign": {"agree": 3, "disagree": 0}, "on_each_pair's_order": {"agree": 3, "disagree": 0}}, "all methods": {"on_each_member's_sign": {"agree": 3, "disagree": 0}, "on_each_pair's_order": {"agree": 3, "disagree": 0}}, "HSE06-D3(BJ) against r²SCAN+rVV10": {"on_each_member's_sign": {"agree": 3, "disagree": 0}, "on_each_pair's_order": {"agree": 3, "disagree": 0}, "mean_difference": 0.0967, "mean_absolute_difference_as_percent_of_the_mean_size": 7.7, "mean_absolute_difference_in_changes_between_members_as_percent_of_their_mean_size": 11.1}, "rev-vdW-DF2 against r²SCAN+rVV10": {"on_each_member's_sign": {"agree": 3, "disagree": 0}, "on_each_pair's_order": {"agree": 3, "disagree": 0}, "mean_difference": -0.07, "mean_absolute_difference_as_percent_of_the_mean_size": 5.6, "mean_absolute_difference_in_changes_between_members_as_percent_of_their_mean_size": 11.8}, "RPBE against r²SCAN+rVV10": {"on_each_member's_sign": {"agree": 3, "disagree": 0}, "on_each_pair's_order": {"agree": 3, "disagree": 0}, "mean_difference": 0.633, "mean_absolute_difference_as_percent_of_the_mean_size": 50.7, "mean_absolute_difference_in_changes_between_members_as_percent_of_their_mean_size": 15.7}}}, {"quantity": "the adsorption energy, in eV", "methods_and_checks": [{"for": ["Cl₂", "HCl", "HF"], "about": "Plane-wave PAW DFT on slabs in VASP 6.6.1, with no zero-point terms. A learned potential proposed the structures, r²SCAN+rVV10 converged them, and any other method is a single point on those. Where 17 saddles from the same search were set against experiments, mostly for small molecules on silicon and metals, r²SCAN+rVV10's energy from the gas was off by 0.38 eV on average (70% of their mean size), and too low in 16. Against seven measured activation energies of eliminations from silanes, halodisilanes and germanes in the gas, r²SCAN+rVV10 with zero-point terms was off by 0.18 eV on average (8%), and missed our mark on the changes between like reactions (0.28 eV off, or about 100% of their mean size). On those molecules ωB97M-V (7%) and CCSD(T) (5%) met our marks. The highest step of one atom's removal didn't predict the measured activation energies of eight whole etches of Si and SiO₂, and missed our mark. Three of those, all by halogens or their atoms, had a stage for which no path to a stable product was found, and the other five were off by 0.8 eV on average (about 80%). These checks, and any counts of repeated searches, are from calculations in our DFT code, another code. The quickest 26 of 28 steps that were searched afresh in both codes had the same sort of outcome, though in one a search found only a part of the path. Their r²SCAN+rVV10 barriers and other energies differed by a mean 0.018 eV (under 2%), and by at most 0.05 eV but for two reaction energies (0.13 and 0.28 eV), whose searches probably found different products. The other 2 weren't compared. RPBE has no dispersion term, so can put a state that dispersion binds, as it does a large adsorbed molecule, far too high. The methods' agreement is therefore also counted without it."}, {"for": ["H₂O"], "about": "Plane-wave PAW DFT on slabs in VASP 6.6.1, with no zero-point terms. A learned potential proposed the structures, r²SCAN+rVV10 converged them, and any other method is a single point on those. Where 17 saddles from the same search were set against experiments, mostly for small molecules on silicon and metals, r²SCAN+rVV10's energy from the gas was off by 0.38 eV on average (70% of their mean size), and too low in 16. Against seven measured activation energies of eliminations from silanes, halodisilanes and germanes in the gas, r²SCAN+rVV10 with zero-point terms was off by 0.18 eV on average (8%), and missed our mark on the changes between like reactions (0.28 eV off, or about 100% of their mean size). On those molecules ωB97M-V (7%) and CCSD(T) (5%) met our marks. The highest step of one atom's removal didn't predict the measured activation energies of eight whole etches of Si and SiO₂, and missed our mark. Three of those, all by halogens or their atoms, had a stage for which no path to a stable product was found, and the other five were off by 0.8 eV on average (about 80%). These checks, and any counts of repeated searches, are from calculations in our DFT code, another code. The quickest 26 of 28 steps that were searched afresh in both codes had the same sort of outcome, though in one a search found only a part of the path. Their r²SCAN+rVV10 barriers and other energies differed by a mean 0.018 eV (under 2%), and by at most 0.05 eV but for two reaction energies (0.13 and 0.28 eV), whose searches probably found different products. The other 2 weren't compared. RPBE has no dispersion term, so can put a state that dispersion binds, as it does a large adsorbed molecule, far too high. The methods' agreement is therefore also counted without it. A value “on a cluster” is a hybrid's on the slab, corrected to the named method on a cluster that is cut from it, and so isn't independent of that hybrid's."}], "members": [{"member": "Cl₂", "note": "Its own record lists a doubt. A search for the etchant's first reaction there has a record of its own. One of its site's halogens bridges two atoms. Its layer is crowded, and the value includes that strain or its relief.", "r²SCAN+rVV10": -0.32, "HSE06-D3(BJ)": -0.28, "rev-vdW-DF2": -0.34, "RPBE": 0.05}, {"member": "HCl", "note": "Its own record lists a doubt. One of its site's halogens bridges two atoms. Its layer is crowded, and the value includes that strain or its relief.", "r²SCAN+rVV10": -0.22, "HSE06-D3(BJ)": -0.23, "rev-vdW-DF2": -0.22, "RPBE": 0.02}, {"member": "HF", "note": "Its own record lists a doubt. One of its site's halogens bridges two atoms. Its layer is crowded, and the value includes that strain or its relief.", "r²SCAN+rVV10": -0.27, "HSE06-D3(BJ)": -0.22, "rev-vdW-DF2": -0.23, "RPBE": -0.05}, {"member": "H₂O", "note": "Its own record lists a doubt. One of its site's halogens bridges two atoms. Its layer is crowded, and the value includes that strain or its relief.", "r²SCAN+rVV10": -0.24, "HSE06-D3(BJ)": -0.21, "rev-vdW-DF2": -0.2, "RPBE": 0.07, "ωB97M-V on a cluster": -0.2}], "agreement": {"margin": 0.03, "all methods but RPBE and ωB97M-V on a cluster": {"on_each_member's_sign": {"agree": 4, "disagree": 0}, "on_each_pair's_order": {"agree": 3, "disagree": 0, "too_close_to_tell": 3}}, "all methods": {"on_each_member's_sign": {"agree": 1, "disagree": 2, "too_close_to_tell": 1}, "on_each_pair's_order": {"agree": 0, "disagree": 1, "too_close_to_tell": 5}}, "HSE06-D3(BJ) against r²SCAN+rVV10": {"on_each_member's_sign": {"agree": 4, "disagree": 0}, "on_each_pair's_order": {"agree": 3, "disagree": 0, "too_close_to_tell": 3}, "mean_difference": 0.0275, "mean_absolute_difference_as_percent_of_the_mean_size": 12.4, "mean_absolute_difference_in_changes_between_members_as_percent_of_their_mean_size": 57.6}, "rev-vdW-DF2 against r²SCAN+rVV10": {"on_each_member's_sign": {"agree": 4, "disagree": 0}, "on_each_pair's_order": {"agree": 3, "disagree": 0, "too_close_to_tell": 3}, "mean_difference": 0.015, "mean_absolute_difference_as_percent_of_the_mean_size": 9.5, "mean_absolute_difference_in_changes_between_members_as_percent_of_their_mean_size": 66.7}, "RPBE against r²SCAN+rVV10": {"on_each_member's_sign": {"agree": 1, "disagree": 2, "too_close_to_tell": 1}, "on_each_pair's_order": {"agree": 1, "disagree": 1, "too_close_to_tell": 4}, "mean_difference": 0.285, "mean_absolute_difference_as_percent_of_the_mean_size": 108.6, "mean_absolute_difference_in_changes_between_members_as_percent_of_their_mean_size": 157.6}}}, {"quantity": "the reaction energy, in eV", "methods_and_checks": [{"for": ["Cl₂", "F₂", "HCl", "HF"], "about": "Plane-wave PAW DFT on slabs in VASP 6.6.1, with no zero-point terms. A learned potential proposed the structures, r²SCAN+rVV10 converged them, and any other method is a single point on those. Where 17 saddles from the same search were set against experiments, mostly for small molecules on silicon and metals, r²SCAN+rVV10's energy from the gas was off by 0.38 eV on average (70% of their mean size), and too low in 16. Against seven measured activation energies of eliminations from silanes, halodisilanes and germanes in the gas, r²SCAN+rVV10 with zero-point terms was off by 0.18 eV on average (8%), and missed our mark on the changes between like reactions (0.28 eV off, or about 100% of their mean size). On those molecules ωB97M-V (7%) and CCSD(T) (5%) met our marks. The highest step of one atom's removal didn't predict the measured activation energies of eight whole etches of Si and SiO₂, and missed our mark. Three of those, all by halogens or their atoms, had a stage for which no path to a stable product was found, and the other five were off by 0.8 eV on average (about 80%). These checks, and any counts of repeated searches, are from calculations in our DFT code, another code. The quickest 26 of 28 steps that were searched afresh in both codes had the same sort of outcome, though in one a search found only a part of the path. Their r²SCAN+rVV10 barriers and other energies differed by a mean 0.018 eV (under 2%), and by at most 0.05 eV but for two reaction energies (0.13 and 0.28 eV), whose searches probably found different products. The other 2 weren't compared. RPBE has no dispersion term, so can put a state that dispersion binds, as it does a large adsorbed molecule, far too high. The methods' agreement is therefore also counted without it."}, {"for": ["H₂O"], "about": "Plane-wave PAW DFT on slabs in VASP 6.6.1, with no zero-point terms. A learned potential proposed the structures, r²SCAN+rVV10 converged them, and any other method is a single point on those. Where 17 saddles from the same search were set against experiments, mostly for small molecules on silicon and metals, r²SCAN+rVV10's energy from the gas was off by 0.38 eV on average (70% of their mean size), and too low in 16. Against seven measured activation energies of eliminations from silanes, halodisilanes and germanes in the gas, r²SCAN+rVV10 with zero-point terms was off by 0.18 eV on average (8%), and missed our mark on the changes between like reactions (0.28 eV off, or about 100% of their mean size). On those molecules ωB97M-V (7%) and CCSD(T) (5%) met our marks. The highest step of one atom's removal didn't predict the measured activation energies of eight whole etches of Si and SiO₂, and missed our mark. Three of those, all by halogens or their atoms, had a stage for which no path to a stable product was found, and the other five were off by 0.8 eV on average (about 80%). These checks, and any counts of repeated searches, are from calculations in our DFT code, another code. The quickest 26 of 28 steps that were searched afresh in both codes had the same sort of outcome, though in one a search found only a part of the path. Their r²SCAN+rVV10 barriers and other energies differed by a mean 0.018 eV (under 2%), and by at most 0.05 eV but for two reaction energies (0.13 and 0.28 eV), whose searches probably found different products. The other 2 weren't compared. RPBE has no dispersion term, so can put a state that dispersion binds, as it does a large adsorbed molecule, far too high. The methods' agreement is therefore also counted without it. A value “on a cluster” is a hybrid's on the slab, corrected to the named method on a cluster that is cut from it, and so isn't independent of that hybrid's."}], "members": [{"member": "Cl₂", "note": "Its own record lists a doubt. A search for the etchant's first reaction there has a record of its own. One of its site's halogens bridges two atoms. Its layer is crowded, and the value includes that strain or its relief. It's to the lowest product found. The first search's product gives -1.83 eV in r²SCAN+rVV10.", "r²SCAN+rVV10": -2.47, "HSE06-D3(BJ)": -2.4, "rev-vdW-DF2": -2.26, "RPBE": -1.09}, {"member": "F₂", "note": "Its own record lists a doubt. A search for the etchant's first reaction there has a record of its own. One of its site's halogens bridges two atoms. Its layer is crowded, and the value includes that strain or its relief.", "r²SCAN+rVV10": -8.26, "HSE06-D3(BJ)": -7.89, "rev-vdW-DF2": -7.68, "RPBE": -6.99}, {"member": "HCl", "note": "Its own record lists a doubt. One of its site's halogens bridges two atoms. Its layer is crowded, and the value includes that strain or its relief. It's to the lowest product found, which is at another bond or site than the path. The path's own is +0.26 eV in r²SCAN+rVV10.", "r²SCAN+rVV10": -0.67, "HSE06-D3(BJ)": -0.65, "rev-vdW-DF2": -0.55, "RPBE": 0.16}, {"member": "HF", "note": "Its own record lists a doubt. One of its site's halogens bridges two atoms. Its layer is crowded, and the value includes that strain or its relief. It's to the lowest product found, which is at another bond or site than the path. The path's own is -0.75 eV in r²SCAN+rVV10.", "r²SCAN+rVV10": -1.69, "HSE06-D3(BJ)": -1.41, "rev-vdW-DF2": -1.41, "RPBE": -0.97}, {"member": "H₂O", "note": "Its own record lists a doubt. One of its site's halogens bridges two atoms. Its layer is crowded, and the value includes that strain or its relief. It's to the lowest product found, which is at another bond or site than the path. The path's own is -1.48 eV in r²SCAN+rVV10.", "r²SCAN+rVV10": -1.6, "HSE06-D3(BJ)": -1.41, "rev-vdW-DF2": -1.34, "RPBE": -0.77}], "agreement": {"margin": 0.03, "all methods but RPBE": {"on_each_member's_sign": {"agree": 5, "disagree": 0}, "on_each_pair's_order": {"agree": 9, "disagree": 0, "too_close_to_tell": 1}}, "all methods": {"on_each_member's_sign": {"agree": 4, "disagree": 1}, "on_each_pair's_order": {"agree": 9, "disagree": 0, "too_close_to_tell": 1}}, "HSE06-D3(BJ) against r²SCAN+rVV10": {"on_each_member's_sign": {"agree": 5, "disagree": 0}, "on_each_pair's_order": {"agree": 9, "disagree": 0, "too_close_to_tell": 1}, "mean_difference": 0.186, "mean_absolute_difference_as_percent_of_the_mean_size": 6.3, "mean_absolute_difference_in_changes_between_members_as_percent_of_their_mean_size": 5.7}, "rev-vdW-DF2 against r²SCAN+rVV10": {"on_each_member's_sign": {"agree": 5, "disagree": 0}, "on_each_pair's_order": {"agree": 10, "disagree": 0}, "mean_difference": 0.29, "mean_absolute_difference_as_percent_of_the_mean_size": 9.9, "mean_absolute_difference_in_changes_between_members_as_percent_of_their_mean_size": 6.2}, "RPBE against r²SCAN+rVV10": {"on_each_member's_sign": {"agree": 4, "disagree": 1}, "on_each_pair's_order": {"agree": 10, "disagree": 0}, "mean_difference": 1.01, "mean_absolute_difference_as_percent_of_the_mean_size": 34.2, "mean_absolute_difference_in_changes_between_members_as_percent_of_their_mean_size": 11.0}}}]}